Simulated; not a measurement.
{"series": "Loss of X from BF2X as a radical, in the gas", "what_changes": "the ligand X", "about": "These values are gathered from the members' own records, and the series may have further members that aren't given here. A pair of members is compared in the methods that have both. The methods disagree on it if two put it in opposite orders, each by more than any stated margin, and it's otherwise too close to tell if one is within that margin. Signs are counted likewise. A percentage is null where the mean size is within the margin. Agreement between methods doesn't show that they're right.", "quantities": [{"quantity": "the reaction's enthalpy at 298 K, in kJ/mol", "methods_and_checks": ["Single points, in Gaussian bases, on PBE0-D3(BJ) structures, with shared vibrational and spin–orbit terms. CCSD(T) is in a triple-zeta basis, with MP2's correction to quadruple zeta. A member may never have been made. The check that follows covers only the members that are marked as within it. On 36 measured main-group bond enthalpies (nearly all to H, halogens or alkyls, and none of them to Ga or In), ωB97M-V is off by a mean of 10 kJ/mol (3.1%), and passes the marks that were set beforehand."], "members": [{"member": "BHF2 (X = H)", "ωB97M-V": 458.3, "PBE0-D3(BJ)": 435.2, "r²SCAN-D4": 431.7, "ωB97M(2)": 454.3, "CCSD(T)": 455.2}, {"member": "BMeF2 (X = Me)", "ωB97M-V": 467.6, "PBE0-D3(BJ)": 448.7, "r²SCAN-D4": 428.3, "ωB97M(2)": 462.7, "CCSD(T)": 455.7}, {"member": "BF3 (X = F)", "ωB97M-V": 712.7, "PBE0-D3(BJ)": 691.0, "r²SCAN-D4": 692.6, "ωB97M(2)": 705.4, "CCSD(T)": 710.5}, {"member": "BF2Cl (X = Cl)", "ωB97M-V": 518.1, "PBE0-D3(BJ)": 503.2, "r²SCAN-D4": 499.5, "ωB97M(2)": 510.0, "CCSD(T)": 504.9}, {"member": "BF2(OH) (X = OH, hydroxo)", "ωB97M-V": 632.6, "PBE0-D3(BJ)": 612.1, "r²SCAN-D4": 604.8, "ωB97M(2)": 628.7, "CCSD(T)": 628.1}], "agreement": {"margin": 4.0, "all methods": {"on_each_member's_sign": {"agree": 5, "disagree": 0}, "on_each_pair's_order": {"agree": 9, "disagree": 0, "too_close_to_tell": 1}}, "PBE0-D3(BJ) against ωB97M-V": {"on_each_member's_sign": {"agree": 5, "disagree": 0}, "on_each_pair's_order": {"agree": 10, "disagree": 0}, "mean_difference": -19.8, "mean_absolute_difference_as_percent_of_the_mean_size": 3.6, "mean_absolute_difference_in_changes_between_members_as_percent_of_their_mean_size": 2.8}, "r²SCAN-D4 against ωB97M-V": {"on_each_member's_sign": {"agree": 5, "disagree": 0}, "on_each_pair's_order": {"agree": 9, "disagree": 0, "too_close_to_tell": 1}, "mean_difference": -26.5, "mean_absolute_difference_as_percent_of_the_mean_size": 4.7, "mean_absolute_difference_in_changes_between_members_as_percent_of_their_mean_size": 7.3}, "ωB97M(2) against ωB97M-V": {"on_each_member's_sign": {"agree": 5, "disagree": 0}, "on_each_pair's_order": {"agree": 10, "disagree": 0}, "mean_difference": -5.64, "mean_absolute_difference_as_percent_of_the_mean_size": 1.0, "mean_absolute_difference_in_changes_between_members_as_percent_of_their_mean_size": 1.7}, "CCSD(T) against ωB97M-V": {"on_each_member's_sign": {"agree": 5, "disagree": 0}, "on_each_pair's_order": {"agree": 9, "disagree": 0, "too_close_to_tell": 1}, "mean_difference": -6.98, "mean_absolute_difference_as_percent_of_the_mean_size": 1.3, "mean_absolute_difference_in_changes_between_members_as_percent_of_their_mean_size": 4.6}}}, {"quantity": "the length of the bond that breaks, in Å", "methods_and_checks": ["Relaxed in PBE0-D3(BJ), in the DFT code. On 33 measured gas-phase bond lengths, PBE0-D3(BJ) is off by a mean of 0.009 Å (0.5%), and passes the marks that were set beforehand."], "members": [{"member": "BHF2 (X = H)", "PBE0-D3(BJ)": 1.19}, {"member": "BMeF2 (X = Me)", "PBE0-D3(BJ)": 1.554}, {"member": "BF3 (X = F)", "PBE0-D3(BJ)": 1.311}, {"member": "BF2Cl (X = Cl)", "PBE0-D3(BJ)": 1.74}, {"member": "BF2(OH) (X = OH, hydroxo)", "PBE0-D3(BJ)": 1.346}]}]}